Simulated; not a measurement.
{"formula": "RbAgNpTe3", "space_group": "Cmcm", "property": "electric field gradients and quadrupole couplings", "method": {"name": "r²SCAN+rVV10", "program": "dft", "known_error": "In our tests on 74 crystals, none a known magnet or with a U, 83 quadrupole couplings lay typically 10% from the measured ones, but small ones can be far off, and in four salts with nearly degenerate d orbitals Fe's Mössbauer splittings were mostly 1.6 to 3 times too large."}, "notes": ["The gradients are for atoms at rest. Vzz is the tensor's principal value of largest size. A coupling is the size of eQVzz/h, for the isotope's tabulated quadrupole moment Q (Stone, IAEA, INDC(NDS)-0833, 2021). A site's number counts its element's sites in the structure's order.", "Spin–orbit coupling is left out, which can move the gradients at and beside Np and Te. In our tests it moved some heavy elements' by next to nothing, and Bi's in Bi₂Se₃ by over half.", "The gradients are those of the magnetic state, whose order, uneven filling of the orbitals or slight distortion can give a site a gradient or an asymmetry that the structure's symmetry forbids. Where it makes a site's atoms differ, the largest is given. An NQR line leaves out the hyperfine field of that order, which would split it.", "The remaining notes are on the crystal's structure and ground state.", "A partly filled 5f shell has several states in r²SCAN, and a calculation can end in one that is up to 0.1 eV per atom above the lowest, with another gap and another ranking of the magnetic orders.", "The ground state's moments on neptunium are the spins alone, without the orbital moments that spin–orbit coupling brings. The real moments on neptunium, and their order, may be quite different, or they may vanish.", "With moments on an open 5f shell, the gap in r²SCAN+rVV10 was typically one to two thirds of HSE06's in our tests, both without spin–orbit coupling, which may narrow them.", "r²SCAN+rVV10 can choose the wrong magnetic order, or give one to a crystal that really has none."], "caution": "The crystal's structure or ground state is in some doubt; see the notes after the results.", "values": {"sites": {"Rb": {"Vzz_1e21_V_per_m2": 0.59, "asymmetry": 0.2, "Vzz_axis": "along a", "isotope": "87Rb", "quadrupole_coupling_size_MHz": 1.91, "highest_NQR_line_MHz": 0.962}, "Ag": {"Vzz_1e21_V_per_m2": -1.91, "asymmetry": 0.3}, "Np": {"Vzz_1e21_V_per_m2": null}, "Te1": {"Vzz_1e21_V_per_m2": 9.8, "asymmetry": 0.4}, "Te2": {"Vzz_1e21_V_per_m2": 14.0, "asymmetry": 0.31}}}, "structure": {"cell": {"a": 4.463, "b": 15.742, "c": 11.515}, "sites": [["Rb", "4c", 0, 0.2488, 0.25], ["Ag", "4c", 0, 0.5391, 0.25], ["Np", "4a", 0, 0, 0], ["Te", "4c", 0, 0.9319, 0.25], ["Te", "8f", 0, 0.3689, 0.5454]], "relaxed_in": "r²SCAN+rVV10", "starting_structure": "a calculated one from the Open Quantum Materials Database"}, "ground_state": {"method": "r²SCAN+rVV10", "program": "dft", "energy_above_hull_meV_per_atom": 1, "magnetic_order": "antiferromagnetic"}, "notes_on_the_results": {"notes": ["In 10²¹ V/m², Vzz comes out as +8.37 (asymmetry 0.26) at Np. That isn't given as a value, since the f shell may be partly filled, and this calculation can't be relied on for which of its orbitals are filled.", "The remaining notes are on the crystal's structure and ground state.", "The ground state's band edges weren't searched for again with spin–orbit coupling, so its gap with that may be too wide."]}, "run_times": {"this_property": ["r²SCAN+rVV10 single point with electric field gradients (24 atoms, 60 k-points, spin-polarised): 2.9 min on 16 vCPUs (Intel Xeon)."]}}